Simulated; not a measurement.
{"material": "amorphous SiO₂/largely crystalline HfO₂ with an oxide layer of Sn", "family": "dipole layers between amorphous silica and largely crystalline hafnia", "design": {"dopant": "Sn", "codopant": null, "share": 50}, "added_cations_1e14_per_cm2": {"Sn": 7.26}, "method": "Learned potentials made this structure. NEP89 quenched the two films, and PET-MAD relaxed them, and then, with every mass set to 25 u, melted the middle of the stack at 5000 K, held it at 3200 K for 4.5 ps, cooled it to 1400 K in 9 ps and then to 100 K, and relaxed it. r²SCAN at 500 eV (PAW, Γ point, dipole correction) then relaxed it for up to 12 steps, towards 0.12 eV/Å. Atoms tagged 0 stayed where the potentials put them, and those tagged 2 moved as one body. The undoped stacks' and crystalline oxides' values were calculated beforehand in the DFT code, with the same PAW files. A threshold shift is the vacuum step of a blank, which is the same stack with a layer of HfO₂, less this stack's.", "check_against_measurements": "This method missed its check: for six elements, differences between mean shifts were 0.32 V off, where 0.25 was allowed and predicting no change gives 0.44. That supports a large change's direction, and not its size. The other quantities are unchecked. No measured shift was compared for Sn.", "limits": "There is no silicon channel, gate metal or fixed charge, and the layer was put at the interface by hand. The potentials have no explicit long-range electrostatics. PET-MAD's energies favour large dipoles more than r²SCAN's do, so it probably exaggerates differences between layers. The slab's free faces can set its gap. The melt's height is fixed by an assumed volume for each oxide, which the added thickness mostly repeats.", "note": "This is one small glass. Its step scatters from glass to glass by 0.6 to 1.2 V, depending on the layer, so only the mean of many is a prediction. A state's shares are as the DFT code divides it among the atoms, and another division would give other shares.", "zero_of_the_shifts": "The blank only adds HfO₂ to HfO₂, which should shift nothing, yet its vacuum step lies 0.26 ± 0.05 V from that of the stack with no layer, for an unknown cause. So the zero of these shifts is unsure by about that much, and those from the blank were mostly more negative than the measured ones. This layer's mean shift is negative from the blank and positive from the stack with no layer, so the calculation doesn't show which way it moves a threshold.", "threshold_shift_of_all_cells_V": {"mean": -0.005, "standard_error": 0.066, "cells": 121, "mean_from_the_stack_with_no_layer": 0.246}, "r2SCAN": {"vacuum_step_hafnia_less_silica_eV": -2.143, "slab_gap_eV": 3.001, "highest_filled_state_shares": {"Si": 0.02, "O": 0.95, "Hf": 0.02, "Sn": 0.01}, "lowest_empty_state_shares": {"Si": 0.04, "O": 0.62, "Hf": 0.02, "Sn": 0.33}, "threshold_shift_V": 0.449, "largest_force_left_eV_per_angstrom": 0.11, "dopants": {"Sn": {"effective_coordination_number": 4.82, "oxygen_bond_angstrom": 2.013, "share_of_its_oxygens_on_Si": 0.41, "share_of_its_oxygens_on_Hf": 0.48}}, "Si_O_Si_bridges": 41, "oxygens_on_one_Si": 14, "O_O_bonds": 0}, "structure_from_the_learned_potentials": {"cell_angstrom": [10.5, 10.5, 29.0], "elements": "Si O O O O O Si O O O O O Si Si O Si O O O Si O O O Si O Si Si Si O O Si Si O Si Si Si O O O Si Si O Si O O Si O O O O O Si O Si O O O O Si O Si O Si O O O O O O O O O O O O O O O Hf Hf O O O O O Hf Hf Hf Hf O O O O O O O Hf O Hf Hf O Hf O Hf Hf O O O O O Hf O O O O O O Hf O O O Hf O O Hf Hf O Hf O O Hf O Hf Hf O Hf O O O O O O Hf Hf O O O Sn O O Sn Sn Sn Sn O Sn Sn Sn O O O O O O O O O O", "tags": "110111110011111110000100100001110110001000001000001010101010001011100111111222121221212111212211212222212221112112122112121111122212212211122211111111111111111111111111", "positions_angstrom": [[0.086, 3.781, 10.48], [6.976, 7.51, 13.767], [5.498, 1.942, 7.572], [5.007, 7.616, 11.339], [2.081, 9.121, 13.729], [6.254, 5.32, 10.747], [2.14, 6.052, 9.2], [6.397, 3.95, 17.724], [8.62, 5.064, 6.472], [3.021, 6.167, 7.778], [2.932, 1.551, 12.031], [9.085, 4.424, 10.784], [5.573, 8.988, 10.688], [3.725, 5.71, 14.118], [3.846, 7.31, 14.415], [1.054, 5.38, 15.189], [8.733, 5.68, 13.552], [2.45, 4.68, 5.569], [6.457, 4.384, 7.801], [3.416, 8.642, 6.033], [3.221, 0.674, 7.212], [8.206, 5.946, 8.989], [1.993, 8.897, 6.829], [6.089, 3.212, 6.75], [0.225, 6.744, 15.026], [8.752, 9.887, 7.094], [2.376, 6.126, 6.264], [6.188, 8.374, 7.584], [5.011, 3.895, 5.746], [3.942, 1.834, 9.696], [4.787, 6.012, 11.203], [4.235, 1.21, 11.169], [9.232, 0.253, 5.795], [7.92, 5.582, 10.53], [8.386, 7.119, 12.993], [0.744, 7.982, 7.356], [3.233, 3.182, 7.565], [9.786, 8.64, 7.267], [1.154, 7.389, 8.895], [7.53, 5.58, 7.588], [8.826, 3.444, 6.373], [0.48, 1.343, 7.412], [0.002, 1.269, 5.853], [3.533, 9.895, 5.003], [1.065, 4.839, 9.623], [3.462, 3.5, 5.965], [7.404, 2.807, 5.902], [4.726, 8.61, 6.966], [8.807, 0.345, 8.414], [3.287, 2.171, 5.059], [0.875, 1.895, 17.146], [3.953, 1.818, 8.114], [0.452, 0.603, 12.07], [2.821, 0.724, 5.606], [4.438, 5.409, 12.68], [9.991, 2.781, 5.446], [5.546, 1.838, 11.915], [9.069, 2.975, 7.915], [3.295, 8.777, 14.693], [6.768, 6.92, 7.166], [9.789, 1.638, 8.472], [0.836, 6.633, 6.426], [1.397, 1.9, 12.466], [7.237, 9.408, 6.92], [4.404, 10.12, 10.829], [10.391, 2.267, 9.825], [3.416, 5.913, 10.265], [3.229, 7.18, 5.352], [1.272, 0.677, 5.092], [8.225, 6.917, 11.388], [8.031, 8.776, 16.472], [6.076, 8.677, 9.18], [3.782, 5.415, 20.263], [1.412, 4.02, 19.095], [8.898, 1.937, 20.436], [10.059, 5.43, 23.948], [2.002, 5.436, 23.987], [7.57, 3.688, 22.179], [2.31, 2.173, 18.396], [0.854, 0.181, 23.568], [8.471, 0.281, 18.398], [10.097, 3.68, 21.991], [2.003, 8.93, 23.987], [3.517, 2.017, 16.303], [4.804, 5.442, 23.929], [9.948, 0.223, 19.891], [3.435, 8.935, 22.453], [10.174, 3.499, 19.927], [2.656, 5.48, 18.384], [3.654, 8.888, 20.266], [4.806, 1.942, 23.931], [0.676, 8.458, 17.238], [10.096, 7.182, 21.991], [4.845, 7.187, 21.97], [0.849, 1.678, 19.78], [3.694, 2.001, 20.29], [8.687, 5.438, 22.475], [9.354, 8.411, 13.239], [8.687, 1.938, 22.475], [0.855, 7.183, 23.57], [7.572, 7.19, 22.18], [6.095, 0.19, 23.563], [4.804, 8.94, 23.927], [2.294, 8.716, 18.346], [0.856, 3.682, 23.57], [2.316, 0.182, 22.169], [4.844, 3.685, 21.974], [0.869, 9.269, 19.75], [8.884, 8.936, 20.332], [9.235, 5.453, 20.274], [6.097, 3.689, 23.562], [6.119, 1.845, 19.415], [6.206, 9.053, 20.074], [7.244, 5.44, 23.992], [3.86, 3.727, 18.162], [2.319, 3.685, 22.172], [10.06, 8.938, 23.947], [9.591, 7.578, 16.435], [8.804, 3.616, 18.489], [2.006, 1.932, 23.987], [3.184, 0.23, 18.386], [6.097, 7.19, 23.559], [1.495, 6.844, 19.27], [9.128, 7.091, 18.359], [5.102, 7.184, 19.834], [7.783, 5.459, 18.482], [7.244, 0.489, 14.202], [3.436, 1.935, 22.455], [7.247, 1.941, 23.997], [7.569, 0.192, 22.181], [5.136, 3.639, 19.812], [7.244, 8.941, 23.993], [3.435, 5.437, 22.455], [4.815, 0.13, 19.812], [2.316, 7.185, 22.168], [8.687, 8.941, 22.474], [4.332, 5.038, 15.45], [3.787, 7.22, 18.236], [5.556, 9.936, 17.902], [4.843, 0.188, 21.974], [10.064, 1.932, 23.944], [10.095, 0.178, 21.988], [10.261, 7.421, 19.952], [7.587, 2.067, 17.845], [3.104, 9.219, 16.27], [6.55, 7.141, 18.379], [0.011, 4.105, 15.163], [6.916, 2.18, 13.294], [10.081, 0.057, 15.131], [8.627, 2.526, 16.107], [5.055, 3.411, 16.237], [6.48, 9.354, 13.606], [0.24, 9.779, 13.495], [8.438, 4.318, 14.941], [2.168, 5.272, 14.008], [10.478, 1.991, 15.418], [7.345, 9.009, 18.333], [4.47, 0.275, 16.474], [1.786, 5.399, 16.635], [1.428, 1.984, 14.072], [6.062, 1.612, 16.515], [6.739, 9.545, 11.66], [6.334, 5.278, 20.001], [0.899, 3.315, 11.81], [6.41, 3.612, 14.629], [8.368, 5.67, 16.448], [4.668, 9.786, 14.491], [8.709, 2.915, 13.41]]}, "structure_after_r2SCAN": {"cell_angstrom": [10.5, 10.5, 29.0], "elements": "Si O O O O O Si O O O O O Si Si O Si O O O Si O O O Si O Si Si Si O O Si Si O Si Si Si O O O Si Si O Si O O Si O O O O O Si O Si O O O O Si O Si O Si O O O O O O O O O O O O O O O Hf Hf O O O O O Hf Hf Hf Hf O O O O O O O Hf O Hf Hf O Hf O Hf Hf O O O O O Hf O O O O O O Hf O O O Hf O O Hf Hf O Hf O O Hf O Hf Hf O Hf O O O O O O Hf Hf O O O Sn O O Sn Sn Sn Sn O Sn Sn Sn O O O O O O O O O O", "tags": "110111110011111110000100100001110110001000001000001010101010001011100111111222121221212111212211212222212221112112122112121111122212212211122211111111111111111111111111", "positions_angstrom": [[0.116, 3.761, 10.474], [7.053, 7.382, 13.729], [5.498, 1.942, 7.572], [5.065, 7.579, 11.349], [2.14, 9.048, 13.571], [6.3, 5.303, 10.7], [2.153, 6.052, 9.198], [6.413, 3.875, 17.614], [8.62, 5.064, 6.472], [3.021, 6.167, 7.778], [2.961, 1.482, 12.025], [9.117, 4.4, 10.767], [5.621, 8.953, 10.699], [3.76, 5.624, 14.033], [3.848, 7.221, 14.336], [1.089, 5.234, 15.07], [8.787, 5.554, 13.421], [2.45, 4.68, 5.569], [6.457, 4.384, 7.801], [3.416, 8.642, 6.033], [3.221, 0.674, 7.212], [8.251, 5.93, 8.964], [1.993, 8.897, 6.829], [6.089, 3.212, 6.75], [0.263, 6.597, 14.919], [8.752, 9.887, 7.094], [2.376, 6.126, 6.264], [6.188, 8.374, 7.584], [5.011, 3.895, 5.746], [3.932, 1.793, 9.69], [4.833, 5.984, 11.161], [4.252, 1.154, 11.142], [9.232, 0.253, 5.795], [7.96, 5.556, 10.496], [8.457, 7.023, 12.931], [0.744, 7.982, 7.356], [3.233, 3.182, 7.565], [9.786, 8.64, 7.267], [1.162, 7.384, 8.898], [7.53, 5.58, 7.588], [8.826, 3.444, 6.373], [0.48, 1.343, 7.412], [0.002, 1.269, 5.853], [3.533, 9.895, 5.003], [1.096, 4.828, 9.633], [3.462, 3.5, 5.965], [7.404, 2.807, 5.902], [4.726, 8.61, 6.966], [8.807, 0.345, 8.414], [3.287, 2.171, 5.059], [0.881, 1.765, 17.053], [3.953, 1.818, 8.114], [0.478, 0.52, 11.946], [2.821, 0.724, 5.606], [4.501, 5.334, 12.616], [9.991, 2.781, 5.446], [5.569, 1.811, 11.844], [9.069, 2.975, 7.915], [3.325, 8.7, 14.573], [6.768, 6.92, 7.166], [9.789, 1.638, 8.472], [0.836, 6.633, 6.426], [1.41, 1.817, 12.394], [7.237, 9.408, 6.92], [4.439, 10.068, 10.822], [10.406, 2.255, 9.819], [3.446, 5.921, 10.246], [3.229, 7.18, 5.352], [1.272, 0.677, 5.092], [8.283, 6.904, 11.328], [7.986, 8.686, 16.297], [6.104, 8.654, 9.184], [3.786, 5.337, 20.122], [1.426, 3.948, 18.978], [8.886, 1.859, 20.273], [10.064, 5.352, 23.799], [2.007, 5.358, 23.838], [7.575, 3.61, 22.03], [2.314, 2.099, 18.293], [0.859, 0.103, 23.419], [8.472, 0.19, 18.241], [10.102, 3.602, 21.842], [2.008, 8.852, 23.838], [3.532, 1.958, 16.134], [4.809, 5.364, 23.78], [9.953, 0.147, 19.745], [3.44, 8.857, 22.304], [10.181, 3.423, 19.788], [2.667, 5.397, 18.259], [3.661, 8.806, 20.116], [4.81, 1.864, 23.782], [0.684, 8.36, 17.065], [10.101, 7.104, 21.842], [4.85, 7.109, 21.822], [0.848, 1.612, 19.666], [3.692, 1.93, 20.153], [8.692, 5.36, 22.326], [9.427, 8.301, 13.248], [8.692, 1.86, 22.326], [0.86, 7.105, 23.421], [7.577, 7.112, 22.031], [6.1, 0.112, 23.414], [4.809, 8.862, 23.778], [2.295, 8.633, 18.18], [0.861, 3.604, 23.421], [2.321, 0.104, 22.02], [4.849, 3.607, 21.825], [0.861, 9.202, 19.56], [8.895, 8.86, 20.188], [9.233, 5.388, 20.125], [6.102, 3.611, 23.413], [6.12, 1.761, 19.3], [6.216, 8.999, 19.92], [7.249, 5.362, 23.843], [3.877, 3.641, 18.028], [2.324, 3.607, 22.023], [10.064, 8.86, 23.798], [9.593, 7.511, 16.251], [8.826, 3.554, 18.349], [2.011, 1.854, 23.838], [3.202, 0.172, 18.246], [6.102, 7.112, 23.41], [1.505, 6.787, 19.11], [9.156, 7.014, 18.181], [5.102, 7.116, 19.687], [7.801, 5.391, 18.337], [7.241, 0.427, 14.202], [3.441, 1.857, 22.306], [7.252, 1.863, 23.848], [7.573, 0.114, 22.032], [5.147, 3.568, 19.682], [7.249, 8.863, 23.844], [3.44, 5.359, 22.306], [4.824, 0.054, 19.67], [2.321, 7.107, 22.019], [8.691, 8.863, 22.324], [4.393, 4.978, 15.363], [3.805, 7.132, 18.084], [5.527, 9.82, 17.744], [4.848, 0.11, 21.825], [10.069, 1.854, 23.794], [10.1, 0.1, 21.839], [10.259, 7.346, 19.792], [7.61, 1.998, 17.747], [3.091, 9.168, 16.134], [6.572, 7.073, 18.256], [0.04, 3.969, 15.051], [6.944, 2.072, 13.206], [10.11, -0.092, 15.039], [8.639, 2.421, 16.006], [5.08, 3.338, 16.135], [6.586, 9.236, 13.634], [0.302, 9.705, 13.382], [8.475, 4.209, 14.819], [2.219, 5.136, 13.903], [10.467, 1.851, 15.339], [7.331, 8.944, 18.158], [4.464, 0.22, 16.342], [1.823, 5.25, 16.511], [1.409, 1.812, 14.004], [6.058, 1.539, 16.45], [6.783, 9.502, 11.685], [6.338, 5.207, 19.864], [0.934, 3.259, 11.793], [6.444, 3.509, 14.534], [8.382, 5.58, 16.303], [4.716, 9.686, 14.405], [8.74, 2.781, 13.303]]}, "run_times": ["melt and quench of 2 cells with the learned potential PET-MAD, 64 runs (168 atoms): 2,210 to 6,397 s each on 4 vCPUs (AMD EPYC, Intel Xeon).", "r²SCAN relaxation, 126 runs (168 atoms): 108 to 1,826 s each on 16 vCPUs (AMD EPYC, Intel Xeon).", "HSE06 single point, 4 runs (168 atoms): 455 to 894 s each on 16 vCPUs (AMD EPYC, Intel Xeon)."]}